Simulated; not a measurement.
{"property": "adsorption energy beyond DFT", "adsorbate": "SiH4", "adsorbate_name": "silane", "adsorbate_formula": "H4Si", "surface": "bare hexagonal La₂O₃(0001)", "series": ["Adsorption of the hydrides of Si, P, S and Cl on bare hexagonal La₂O₃(0001), changing the element", "Adsorption of the chlorosilanes on bare hexagonal La₂O₃(0001), changing the number of Cl", "Adsorption of the methylsilanes on bare hexagonal La₂O₃(0001), changing the number of methyl groups", "Adsorption of the dimethylaminosilanes on bare hexagonal La₂O₃(0001), changing the number of amino groups", "Adsorption of the compounds SiX4 on bare hexagonal La₂O₃(0001), changing the ligands", "Adsorption of the compounds MH4 on bare hexagonal La₂O₃(0001), changing the central atom M", "Adsorption of SiH4 on bare oxides, changing the oxide", "Adsorption of SiH4 on hexagonal La₂O₃(0001), changing how the surface is ended"], "definition": "The energy of the slab with one adsorbate, less those of the relaxed clean slab and the free adsorbate, so that a negative one means binding. It has no zero-point, thermal or spin–orbit term.", "slab": "The slab was cut from the bulk crystal, with 2 layers of five planes, of which the lowest is held. Its back is bare and relaxed. Its cell has 54 O and 36 La, and one adsorbate on one side, which is 0.83 per nm².", "structures": "A value beyond DFT is from single points on r²SCAN+rVV10's lattice and structures, and not at its own minimum. The structure with the adsorbate is the lowest found in which it stays whole, from poses that learned potentials proposed. Its Si is bonded to 1 O of the surface; 3 of its H are each bonded to 1 La of the surface.", "methods": {"RPA": "Exact exchange and the RPA's correlation on PBEsol's orbitals, with PAW, cutoffs of 570 eV for the orbitals and 200 eV for the response, and the DFT code's own corrections for that cutoff and for the mesh. It takes the whole slab, without spin, in a cell 24 Å high, with the Γ point, and the free adsorbate in a box. rSE adds renormalised single excitations.", "the functionals": "Plane-wave PAW DFT, with a dipole correction and Gaussian smearing of 0.01 eV, extrapolated to none. r²SCAN+rVV10 relaxed the slabs at a cutoff of 570 eV with the Γ point. rev-vdW-DF2, RPBE-D3, HSE06-D3 and ωB97M-V are self-consistent single points on those structures, at 510 eV (570 for ωB97M-V). D3 is the dftd3 library's, with zero damping for RPBE and Becke–Johnson damping for HSE06. The free adsorbate is in a box, at Γ. The DFT code's cutoffs are the middle of a smooth edge, and its single points have its search for lower electronic states. The slab's runs have no spin, and that with the adsorbate was tested for a magnetic state."}, "known_errors": {"beyond DFT": "This sort of face and adsorbate is unchecked against measurements. Against 13 measured energies of small molecules on bare TiO₂, RPA+rSE erred by 0.23 eV (29%) on average, nearly all by binding too strongly, which missed our marks; RPA erred by 0.06 eV (8%) on average, which met our marks; r²SCAN+rVV10 erred by 0.14 eV (18%) in the same cases. rSE can overshoot in bonds to a metal with an empty d shell. In 76 adsorptions on covalent faces, mostly weak ones (with a median of 0.4 eV), correcting a cluster to CCSD(T) moved RPA+rSE by 0.03 eV (6%) on average, and the RPA alone lay 0.09 eV (17%) from the result. In tests of convergence alone, a finer mesh or a higher response cutoff moved the RPA by 0.01 eV (1%) on average.", "the functionals": "Against 25 measured energies of small molecules on bare MgO, TiO₂ and ZnO, r²SCAN+rVV10 passed our check. It missed them by 0.12 eV on average (20% of their mean), always binding too strongly, and changes between like cases by 0.08 eV (23%). The other methods' errors in the energies were 9% in rev-vdW-DF2, 17% in RPBE-D3, 24% in HSE06-D3 and 19% in ωB97M-V. None of those adsorbates had Si, so this case counts as unchecked. In 76 adsorptions of molecules on silicon and, less often, its oxide and nitride, mostly weak ones, the mean differences from our values corrected to CCSD(T) were 8% (0.05 eV) for r²SCAN+rVV10, 10% for rev-vdW-DF2, 12% for ωB97M-V, 15% for RPBE-D3 and 17% for HSE06-D3. In 70 random cases, two searches that were at least as thorough as this one differed by over 0.05 eV in five (by up to 1.2 eV, or about 50%), and in a sixth only one of them found a minimum with the molecule whole. So a lower structure is missed in a few per cent or more. In 25 cases, 1.3 to 2 times the area moved the energy by 0.02 eV on average (1%), and 0.19 at most. In 27 cases on nine crystalline faces, a slab half as thick again moved it by 0.01 eV on average (1%) and 0.08 at most, but on rutile TiO₂(110) the thickness moved it by up to 0.3 eV (12%)."}, "adsorption_energy_eV": {"RPA+rSE": -0.41, "RPA": -0.37, "r²SCAN+rVV10": -0.57, "rev-vdW-DF2": -0.35, "RPBE-D3": -0.16, "HSE06-D3": -0.8, "ωB97M-V": -0.56}, "agreement": "All the methods agree on the sign.", "parts_of_RPA+rSE_eV": {"without_correlation": 0.3, "RPA_correlation": -0.67, "single_excitations": -0.04}, "structure": {"about": "In Å, from the slab's nearest atom, with z along the outward normal.", "cell_ang": [[11.786, 0.0, 0.0], [-5.893, 10.207, 0.0], [0.0, 0.0, 27.0]], "adsorbate": ["Si 0.00 0.00 1.81", "H 0.00 1.54 1.77", "H -1.33 -0.77 1.77", "H 0.00 0.00 3.33", "H 1.34 -0.77 1.77"], "nearest_atoms_of_the_slab": ["O 0.00 0.00 0.00", "La -2.04 -1.18 -0.65", "La 2.04 -1.17 -0.65", "La 0.00 2.35 -0.65", "O 3.95 0.00 -0.08", "O -1.97 -3.42 -0.08", "O -1.98 3.42 -0.08", "O 1.98 3.42 -0.09", "O 1.97 -3.42 -0.09", "O -3.95 0.00 -0.09"]}, "run_times": ["the RPA on PBEsol's orbitals, in the DFT code, 2 runs (90 to 95 atoms): 56 to 57 s each on one H200.", "the RPA on PBEsol's orbitals, for the free adsorbate, in the DFT code (5 atoms): 13 s on one H200."]}